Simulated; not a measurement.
{"formula": "Ca5Ge2P", "space_group": "Pbam", "property": "electric field gradients and quadrupole couplings", "method": {"name": "r²SCAN", "program": "dft", "known_error": "In our tests on 74 crystals, 83 quadrupole couplings of various elements lay typically 10% from the measured ones, and within 25% four times in five, though small ones can be far off."}, "notes": ["The gradients are for atoms at rest. Vzz is the tensor's principal value of largest size. A coupling is the size of eQVzz/h, for the isotope's tabulated quadrupole moment Q (Stone, IAEA, INDC(NDS)-0833, 2021). A site's number counts its element's sites in the structure's order."], "caution": "Some of these results are doubtful; see the notes after them.", "structure": {"cell": {"a": 8.239, "b": 13.077, "c": 4.14}, "sites": [["Ca", "2a", 0, 0, 0], ["Ca", "4g", 0.1759, 0.308, 0], ["Ca", "4h", 0.1636, 0.5998, 0.5], ["Ge", "4h", 0.0248, 0.8247, 0.5], ["P", "2c", 0, 0.5, 0]], "relaxed_in": "r²SCAN", "starting_structure": "a calculated one from the Alexandria database"}, "values": {"sites": {"Ca1": {"Vzz_1e21_V_per_m2": 6.26, "asymmetry": 0.29, "Vzz_axis": "along a", "isotope": "43Ca", "quadrupole_coupling_size_MHz": 6.17, "highest_NQR_line_MHz": 1.31}, "Ca2": {"Vzz_1e21_V_per_m2": -0.86, "asymmetry": 0.85, "Vzz_axis": "at 77° to its shortest bond (to P)", "isotope": "43Ca", "quadrupole_coupling_size_MHz": 0.844, "highest_NQR_line_MHz": 0.167}, "Ca3": {"Vzz_1e21_V_per_m2": -2.87, "asymmetry": 0.45, "Vzz_axis": "at 48° to its shortest bond (to P)", "isotope": "43Ca", "quadrupole_coupling_size_MHz": 2.83, "highest_NQR_line_MHz": 0.594}, "Ge": {"Vzz_1e21_V_per_m2": 13.2, "asymmetry": 0.18, "isotope": "73Ge", "quadrupole_coupling_size_MHz": 62.7, "highest_NQR_line_MHz": 10.4}, "P": {"Vzz_1e21_V_per_m2": 4.08, "asymmetry": 0.79}}}, "ground_state": {"method": "r²SCAN", "program": "dft", "energy_above_hull_meV_per_atom": 63, "magnetic_order": "none"}, "notes_on_the_results": {"notes": ["At Ge and P, a coarser mesh of k-points may change the gradient by up to a quarter, or by 0.04 × 10²¹ V/m² where it is small.", "Where the asymmetry is near 1, Vzz's sign and axis say little."]}, "run_times": {"this_property": ["r²SCAN single point with electric field gradients, 2 runs (16 atoms): 17 s (210 k-points) and 28 s (432 k-points) on 16 vCPUs (Intel Xeon)."]}}